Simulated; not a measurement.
{"formula": "GaAl3P4", "space_group": "P-43m", "property": "a dopant's or impurity's charge states, levels and formation energy", "of": {"defect": "Y on Ga's site"}, "series": ["Guests on Ga's site in GaAl3P4 (P-43m)", "Y on Ga's site in different crystals"], "results": {"r²SCAN": {"method": {"name": "r²SCAN supercell at one k-point, searched from several starting structures in PBEsol, corrected for its size, and set against HSE06's band edges, with the energies of the states that are stable or nearly so from a larger supercell of 96 atoms", "program": "VASP 6.6.1 for the supercells and the alignment of the band edges, and our DFT code for the host's permittivities, gap in HSE06 and competing phases, with our own scripts for the search, the relaxations and the size correction", "known_error": "As it's run here, against 16 measured levels of s and p elements on a site (12 in Si or Ge), this method was 0.09 eV off on average, or 7% of the gap (34% at worst), where guessing mid-gap is 31% off. That passed our mark. It gave no value for 2 more. The tests of the method as it's run here weren't blind: the calculation, and our rules for which values count, were refined after results on those cases had been seen, though nothing was fitted to them. Formation energies were checked only for 8 interstitial 3d metals in Si, and were 0.43 eV (16%) from measured ones on average, and mostly too low.", "formation_energies": "They are VASP's, all raised by 0.01 eV, which is our DFT code's difference from it on single points at a charge of 0, each with its own elements. That is because VASP's PAW files here are lighter."}, "values": {"host_band_gap_in_HSE06_eV": 2.31, "stable_charges": [0], "transition_levels": [], "formation_energy_with_fermi_level_at_valence_band_top_eV": {"+1": 2.65, "0": 2.22}, "formation_energy_with_fermi_level_in_mid_gap_eV": 2.22, "growth_for_these_energies": {"favours_the_defect": "most", "chemical_potentials_from_elements_at_0_K_eV": {"Y": -2.7, "Ga": 0.0}, "in_equilibrium_with": ["solid GaP from the Materials Project", "solid YP from the Materials Project"]}}, "bader_charges": {"method": "Bader's partition of r²SCAN's density in our DFT code, on VASP's structures and spins, in units of e. They are usually much smaller than formal charges.", "by_the_cell's_charge": {"0": {"guest": 1.86, "atom_that_it_replaces": 0.93, "nearest_neighbours": [{"element": "P", "count": 4, "mean_charge": -2.13, "in_the_perfect_crystal": -1.89}]}}}, "second_code": {"method": "Our DFT code repeated the stable states in r²SCAN as single points on VASP's structures and spins, with its own PAW files and its own energies of the elements. It then searched each for a lower electronic state, with the spin free and the atoms held. The structures, the band edges, any change in a larger supercell and any hydrogen-like estimate are taken from the first calculation, so those aren't checked.", "formation_energy_from_the_elements_in_mid_gap": {"VASP_eV": -0.49, "dft_eV": -0.48, "difference_as_percent": 2.6}, "search_by_charge": {"0": "It found no state more than 0.05 eV lower."}}}, "HSE06": {"method": {"name": "HSE06 supercell at one k-point, with the atoms relaxed from where r²SCAN left them after a search in PBEsol, and corrected for its size, with r²SCAN's changes of energy in a larger supercell of 96 atoms", "program": "Our DFT code, after the semilocal runs in VASP 6.6.1, with our own scripts for the search, the relaxations and the size correction", "known_error": "As it's run here, against 18 measured levels of s and p elements on a site (13 in Si or Ge), this method was 0.08 eV off on average, or 9% of the gap (36% at worst), and mostly too high, where guessing mid-gap is 32% off. That passed our mark. The tests of the method as it's run here weren't blind: the calculation, and our rules for which values count, were refined after results on those cases had been seen, though nothing was fitted to them."}, "values": {"host_band_gap_eV": 2.31, "stable_charges": [0], "transition_levels": []}}, "DD-RSH-CAM": {"method": {"name": "DD-RSH-CAM supercell at one k-point, with the atoms relaxed from where r²SCAN left them after a search in PBEsol, and corrected for its size, with r²SCAN's changes of energy in a larger supercell of 96 atoms", "program": "Our DFT code, after the semilocal runs in VASP 6.6.1, with our own scripts for the search, the relaxations and the size correction", "known_error": "As it's run here, against 16 measured levels of s and p elements on a site (13 in Si or Ge), this method was 0.10 eV off on average, or 10% of the gap (42% at worst), and mostly too high, where guessing mid-gap is 31% off. That passed our mark. It gave no value for 2 more. The tests of the method as it's run here weren't blind: the calculation, and our rules for which values count, were refined after results on those cases had been seen, though nothing was fitted to them."}, "values": {"host_band_gap_eV": 2.46, "stable_charges": [0], "transition_levels": []}}}, "agreement": "The functionals r²SCAN, HSE06 and DD-RSH-CAM agree that this defect stays neutral, with no donor or acceptor level. These results aren't independent: the hybrids start from r²SCAN's structures and spins, or from each other's, and try no other charge, and r²SCAN takes HSE06's band edges.", "formation_energy_from_the_elements_in_mid_gap": {"about": "The guest comes from its element at 0 K, and any atom that it replaces returns to its own, so no compound limits their chemical potentials. The Fermi level is in the middle of HSE06's gap, and each method has its own lowest charge there. The elements have r²SCAN's structures and magnetic orders in each method, but for weak moments and moves worth under 0.05 eV, and any change that r²SCAN found in a larger supercell is added in each. Unless it's noted otherwise, the r²SCAN and rev-vdW-DF2 values are VASP's, shifted by our DFT code's difference from it on single points in r²SCAN. The HSE06 value comes from the same code and supercells as its levels, with no dispersion forces. The rev-vdW-DF2 value comes from single points in VASP on r²SCAN's structures and spins, at each charge within 0.5 eV of the lowest in r²SCAN. HSE06's and rev-vdW-DF2's formation energies haven't been checked against measurements. HSE06's value rests on elemental Y, and a hybrid is poorly suited to a metal with partly filled d bands.", "r²SCAN": {"program": "VASP, shifted towards our DFT code", "charge": 0, "energy_eV": -0.48}, "HSE06": {"program": "our DFT code", "charge": 0, "energy_eV": -0.45, "by_charge_with_fermi_level_at_valence_band_top_eV": {"0": -0.45}}, "rev-vdW-DF2": {"program": "VASP, shifted towards our DFT code", "charge": 0, "energy_eV": -0.25}, "agreement": {"on_the_sign": "they agree", "spread_eV": 0.23, "spread_as_percent_of_the_mean_size": 58}}, "explaining_quantities": {"about": "These are for the first supercell, and the charges that came out stable, except those whose energy is only an estimate. Each functional relaxes from the last one's structure, and stops once it's predicted to gain under 8 meV more (16 in r²SCAN, after its first step), so distances may be a few hundredths of an Å off its own minimum, or still the last one's. One k-point can split bonds that should be equal, by as much as 6% for a soft centre in a narrow gap, and so a splitting of that size doesn't show a real distortion. A guest's move off its site may be false too. Orbitals are Kohn–Sham ones at the supercell's one k-point, which misses the band edges, and count from that functional's own valence-band top with no correction for the cell's charge, so they aren't transition levels. The nearest atoms needn't all be bonded.", "host_band_edges_on_r²SCAN's_structure_with_the_mean_potentials_aligned": {"r²SCAN": {"valence_band_top_eV": 0.0, "conduction_band_bottom_eV": 1.94}, "HSE06": {"valence_band_top_eV": -0.29, "conduction_band_bottom_eV": 2.02}}, "host_static_permittivity_in_r²SCAN_principal_values": [10.0, 10.0, 10.0], "r²SCAN": {"moments_and_shares": "within VASP's atomic spheres", "nearest_atoms_of_the_replaced_atom_Å": {"P": [2.37, 2.37, 2.37, 2.37]}, "by_charge": {"0": {"nearest_atoms_Å": {"P": [2.66, 2.66, 2.67, 2.67]}, "guest_off_its_site_Å": 0.03, "largest_move_of_a_host_atom_Å": 0.31, "the_cell's_moment_μB": 0, "highest_filled_orbital": {"eV": -0.37, "percent_on_the_guest": 16}, "lowest_empty_orbital": {"eV": 2.34, "percent_on_the_guest": 17}}}}, "HSE06": {"moments_and_shares": "Hirshfeld's and Voronoi's, in our DFT code", "nearest_atoms_of_the_replaced_atom_Å": {"P": [2.37, 2.37, 2.37, 2.37]}, "by_charge": {"0": {"nearest_atoms_Å": {"P": [2.64, 2.64, 2.65, 2.65]}, "guest_off_its_site_Å": 0.03, "largest_move_of_a_host_atom_Å": 0.29, "the_cell's_moment_μB": 0, "highest_filled_orbital": {"eV": -0.44, "percent_on_the_guest": 6}, "lowest_empty_orbital": {"eV": 2.73, "percent_on_the_guest": 5}}}}, "DD-RSH-CAM": {"moments_and_shares": "Hirshfeld's and Voronoi's, in our DFT code", "nearest_atoms_of_the_replaced_atom_Å": {"P": [2.38, 2.38, 2.38, 2.38]}, "by_charge": {"0": {"nearest_atoms_Å": {"P": [2.64, 2.64, 2.64, 2.64]}, "guest_off_its_site_Å": 0.03, "largest_move_of_a_host_atom_Å": 0.27, "the_cell's_moment_μB": 0, "highest_filled_orbital": {"eV": -0.43, "percent_on_the_guest": 6}, "lowest_empty_orbital": {"eV": 2.9, "percent_on_the_guest": 5}}}}}, "structure": {"host": {"relaxed_in": "r²SCAN", "relaxed_by": "our DFT code", "cell": {"a": 5.473}, "sites": [["Ga", "1a", 0, 0, 0], ["Al", "3c", 0, 0.5, 0.5], ["P", "4e", 0.2502, 0.2502, 0.2502]], "starting_structure": "an ordered model of a disordered alloy, made by putting other elements into a structure from the Materials Project or the Crystallography Open Database and relaxing it with the learned potential PET-OMat"}, "defect_in_r²SCAN": {"supercell_vectors_Å": [[-5.473, -5.473, 5.473], [-5.473, 5.473, 5.473], [-5.473, 0.0, -10.945]], "the_16_nearest_atoms_from_the_guest_by_charge_Å": {"0": [["P", 1.55, 1.51, 1.54], ["P", -1.54, 1.51, -1.56], ["P", -1.52, -1.58, 1.52], ["P", 1.52, -1.57, -1.53], ["Al", -2.78, -0.04, 2.76], ["Al", 0.02, 2.76, 2.78], ["Al", -2.78, 2.76, -0.02], ["Al", 2.79, -0.04, -2.77], ["Al", -0.01, 2.76, -2.8], ["Al", 2.8, 2.77, 0.0], ["Al", 2.79, -0.02, 2.79], ["Al", -2.78, -0.02, -2.8], ["Al", 0.0, -2.82, 2.78], ["Al", -2.78, -2.82, -0.01], ["Al", 2.79, -2.82, -0.01], ["Al", 0.0, -2.82, -2.79]]}}}, "notes": {"on all the methods": ["Charges from +2 to −2 were calculated, in a supercell of 48 atoms whose images lie 9.5 Å apart. There, at one mean-value k-point, away from Γ, VASP relaxed 24 defect structures with PBEsol, and then, with r²SCAN, the best at each charge that the defect held. A relaxation stops, often at its first step in the second functional, once it is predicted to gain under 4 meV more in the first or 8 meV in the second (16 after its first step), and that gain is counted. One that runs out of steps may have up to 50 meV left. The size correction (after Kumagai and Oba) uses a static permittivity of 10.0. Of the structures in PBEsol, 8 began from random distortions, at charges of +1 and 0. Where PBEsol left other forms near the best there, the lowest few were relaxed in r²SCAN too. That stage found no clearly lower state that is counted.", "An electron that might trap itself beside it wasn't sought.", "Only the nearest neighbours are listed, so longer bonds may be left out.", "Every value leaves out spin–orbit coupling, which in r²SCAN narrows the host's gap by 0.02 eV (1%).", "The host was relaxed with its symmetry kept. On a coarser k-mesh that both codes took, VASP's gap with the supercell's PAW files differs from our DFT code's in HSE06 by +0.003 eV (+0.1%), and in DD-RSH-CAM by +0.009 eV (+0.4%).", "DD-RSH-CAM's share of exact exchange comes from the electronic permittivity in r²SCAN, and wasn't made self-consistent. Fitted to the screening in the random-phase approximation on r²SCAN's bands, its inverse range is 1.24 Å⁻¹.", "The search can still miss a lower structure. In 91 settled defects of a random sample, twelve further random starting structures at each charge that they held lowered the least energy at some Fermi level by over 0.1 eV in 11, in r²SCAN's first supercell. The median of those falls was 0.4 eV (17% of the gap), and the largest 1.9 eV. Counting unstable charges too, 27 of 424 states fell by over 0.1 eV. This record's values include no such further random structures.", "To scale any error here, 0.1 eV is 4.3% of this crystal's gap in HSE06. The tests and other runs of ours that the methods' notes cite mostly used earlier builds of the programs."], "on r²SCAN": ["Aligned by the mean electrostatic potential, HSE06's valence-band top lies 0.29 eV below r²SCAN's, and its conduction-band bottom 0.08 eV above r²SCAN's, whose gap is 1.94 eV with the supercell's settings. Unless it is said below, a deep level stays put while those edges move, so its depth changes by that edge's shift.", "With r²SCAN, VASP also relaxed the states that are stable or nearly so in a larger supercell, of 96 atoms whose images lie 13.4 Å apart, and corrected them likewise. That changed their energies by +0.03 eV at 0. The results include those changes, while the structures are the first cell's. Any other charge takes the change of the nearest one that was repeated. Counting from the valence-band top, the first cell alone gave no level in the gap.", "The defect is neutral at every Fermi level, with no level in the gap. No positive state was found to be stable in the gap (though the crossing (+1/0) lies only 0.42 eV inside the valence band).", "At a charge of 0, it has 4 P at 2.66 Å, where Ga had 4 P at 2.37 Å.", "These energies put the crystal 3 meV per atom above its competing phases of other formulas, which is within the functional's error, so it is taken as level with them, which narrows the chemical potentials' range or fixes them.", "With the Fermi level at the valence-band top, the formation energy is 3.41 eV at a charge of +2 and 8.04 eV at −2. By these runs those charges are never stable, and in a larger cell the defect may not keep them.", "The supercell's shape and volume were held, and the strain around this Y reaches its images, so the formation energies may be too high or too low.", "At a charge of +1, where it isn't stable, the last carriers may be the band's own, which only so small a cell holds near the defect.", "The chemical potentials rest on energies at 0 K in r²SCAN, by our DFT code, of the elements, the host and any competing phases, each relaxed within its symmetry and searched for lower magnetic states in small cells. Those phases were picked from lists of known and predicted crystals by earlier calculations and learned potentials' estimates, so one may have been missed. Unmeasured cells that seem to be only the host with a little of the guest weren't counted.", "The formation energy depends only on the difference between the two chemical potentials, and other pairs may give the same."], "on HSE06": ["Our DFT code then relaxed the perfect cell and four of the defect's structures in HSE06, on the same lattice. The perfect cell's atoms hardly moved. The valence-band top and the gap of 2.31 eV are HSE06's by our DFT code for the crystal's own cell, whose atoms were relaxed likewise, but on a k-mesh and with its symmetry kept. That hardly changed the gap.", "At each structure's end our DFT code searched for a lower electronic state, with the net spin free. The atoms were held in that search, so it can miss a state that is lower only once they have moved. For the states that count it found none more than 0.03 eV lower.", "With r²SCAN, VASP also relaxed the states that are stable or nearly so in a larger supercell, of 96 atoms whose images lie 13.4 Å apart, and corrected them likewise. That changed their energies by +0.03 eV at 0. HSE06 wasn't run in that cell, and its energies at those charges are given the same changes. Any other charge takes the change of the nearest one that was repeated.", "The defect is neutral at every Fermi level, with no level found in the gap. No positive state was found to be stable in the gap (though the crossing (+1/0) lies only 0.30 eV inside the valence band). No negative state was found to be stable in the gap.", "Counting from the valence-band top, the study from r²SCAN's energies, in the same gap, has no level in the gap.", "At a charge of 0, it has 4 P at 2.64 Å, where Ga had 4 P at 2.37 Å.", "The defect's own relaxation in HSE06 gained 0.02 eV at +2, 0.04 eV at +1, 0.01 eV at 0 and 0.02 eV at −2."], "on DD-RSH-CAM": ["Our DFT code then relaxed the perfect cell and four of the defect's structures in DD-RSH-CAM, on the same lattice. The perfect cell's atoms moved by up to 0.01 Å, which gained 0.01 eV, and the defect's structures were given the same moves beforehand. The valence-band top and the gap of 2.46 eV are DD-RSH-CAM's by our DFT code for the crystal's own cell, whose atoms were relaxed likewise, but on a k-mesh and with its symmetry kept. That widened the gap by 0.01 eV. DD-RSH-CAM's share of exact exchange falls from 100% at short range to 13% at long range, which is the inverse of the crystal's electronic permittivity, and is half way between at 0.4 Å.", "At each structure's end our DFT code searched for a lower electronic state, with the net spin free. The atoms were held in that search, so it can miss a state that is lower only once they have moved. For the states that count it found none more than 0.03 eV lower.", "With r²SCAN, VASP also relaxed the states that are stable or nearly so in a larger supercell, of 96 atoms whose images lie 13.4 Å apart, and corrected them likewise. That changed their energies by +0.03 eV at 0. DD-RSH-CAM wasn't run in that cell, and its energies at those charges are given the same changes. Any other charge takes the change of the nearest one that was repeated.", "The defect is neutral at every Fermi level, with no level found in the gap. No positive state was found to be stable in the gap (though the crossing (+1/0) lies only 0.17 eV inside the valence band). No negative state was found to be stable in the gap (though the crossing (0/−2) lies only 0.43 eV inside the conduction band).", "Counting from the valence-band top, the study from r²SCAN's energies, in HSE06's gap of 2.3 eV, has no level in the gap.", "At a charge of 0, it has 4 P at 2.64 Å, where Ga had 4 P at 2.38 Å.", "The defect's own relaxation in DD-RSH-CAM gained 0.03 eV at +2, 0.05 eV at +1, 0.02 eV at 0 and 0.03 eV at −2."]}, "run_times": ["HSE06 single point, with a search for lower states, in our DFT code (48 atoms): 61 s on 8 vCPUs (AMD EPYC).", "HSE06 relaxation, with a search for lower states, in our DFT code, 5 runs (48 atoms): 26 to 334 s each on 8 vCPUs (AMD EPYC, Intel Xeon).", "HSE06 band edges of the host in our DFT code (8 atoms): 6 s on 16 vCPUs (AMD EPYC).", "HSE06 relaxation of the host's own cell in our DFT code (8 atoms): 13 s on 8 vCPUs (AMD EPYC).", "HSE06 band edges of the host in our DFT code (8 atoms): 11 s on 8 vCPUs (AMD EPYC).", "DD-RSH-CAM single point, with a search for lower states, in our DFT code (48 atoms): 70 s on 8 vCPUs (AMD EPYC).", "DD-RSH-CAM relaxation, with a search for lower states, in our DFT code, 5 runs (48 atoms): 40 to 423 s each on 8 vCPUs (AMD EPYC, Intel Xeon).", "DD-RSH-CAM band edges of the host in our DFT code (8 atoms): 5 s on 16 vCPUs (AMD EPYC).", "DD-RSH-CAM relaxation of the host's own cell in our DFT code (8 atoms): 17 s on 8 vCPUs (AMD EPYC).", "DD-RSH-CAM band edges of the host in our DFT code (8 atoms): 25 s on 8 vCPUs (Intel Xeon).", "HSE06 single point of a reference in our DFT code, 2 runs (2 to 4 atoms): 20 to 23 s each on 8 vCPUs (AMD EPYC).", "r²SCAN single point, with a search for lower states, in our DFT code, 2 runs (48 atoms): 26 to 27 s each on 8 vCPUs (AMD EPYC, Intel Xeon).", "r²SCAN single point of a reference in our DFT code, 2 runs (2 to 4 atoms): 6 to 18 s each on 8 vCPUs (AMD EPYC, Intel Xeon)."]}